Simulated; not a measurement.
{"formula": "La5Y2Mg", "space_group": "Fmm2", "property": "magnetic ground state among collinear orders", "method": {"name": "r²SCAN", "program": "dft", "known_error": "On metals with no moment on V to Ni or in an f shell in our tests, it told rightly whether a magnet has a net moment or is an antiferromagnet in 4 of 7, gave moments to 7 of 18 that have no magnetic order, and made weak magnets' moments several times too large. Its competing phases and elements may have used any of our builds. Put on one zero, their energies agreed within 0.13 meV per atom in nine of ten, but about one magnetic run in fifty ended in another state."}, "notes": ["The moments are spins alone, and a site's is that within a sphere whose radius is about 0.4 of its atom's shortest bond.", "A label such as La2 counts that element's sites, in the structure's order.", "The polarisation is averaged over about 0.1 eV."], "caution": "Some of these results are doubtful; see the notes after them.", "values": {"magnetic_order": "ferromagnetic", "kind_of_order_is_decided_in_this_method": false, "net_moment_μB_per_formula_unit": 0.73, "magnetisation_T": 0.031, "site_moments_μB": {"La2": 0.05, "La3": 0.06, "Y": 0.09}, "spin_polarisation_at_fermi_level_percent": 3, "list_of_orders": [{"order": "parallel spins", "energy_meV_per_magnetic_atom": 0}, {"order": "no moments", "energy_meV_per_magnetic_atom": 1.6}]}, "structure": {"cell": {"a": 7.446, "b": 11.585, "c": 12.893}, "sites": [["La", "4a", 0, 0, 0], ["La", "8b", 0.25, 0.25, 0.0956], ["La", "8d", 0.2292, 0, 0.7621], ["Y", "8c", 0, 0.2363, 0.3502], ["Mg", "4a", 0, 0, 0.5071]], "relaxed_in": "r²SCAN", "starting_structure": "a calculated one from the Alexandria database"}, "ground_state": {"method": "r²SCAN", "program": "dft", "energy_above_hull_meV_per_atom": 33}, "notes_on_the_results": {"notes": ["By their coarse meshes of k-points, the list's energies can be several meV off.", "The magnetic order is undecided, since the lowest states are too close to rank with confidence. One of them has no moments, and the values are for another. DFT often gives a metal weak moments that the real one lacks, so this one's may not be real.", "This is the lowest state found from nine collinear starts. The list's distances and energies, per magnetic atom, are from rougher runs with fewer k-points, on the structure relaxed from parallel spins. With the full k-points, and relaxed only where that promised a gain, the best other state lies 1.8 meV per magnetic atom higher. The atoms that count as magnetic here are 4/5 of the La and all of the Y."]}}